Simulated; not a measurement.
{"formula": "W", "space_group": "Im-3m", "property": "dilute substitutional solute", "of": {"solute": "Mn"}, "method": {"name": "r²SCAN supercell, relaxed in a fixed cell and corrected for its strain", "program": "dft", "known_error": "In pure non-magnetic metals, plain r²SCAN missed 22 measured heats of solution by 0.13 eV on average and up to 0.5, 32 changes of volume by 0.6 Å³ and up to 3.8, with transition metals' the worst, and 18 bindings with a vacancy by 0.07 eV and up to 0.2, and all three heats at saturation were 0.3 to 0.7 eV too high."}, "notes": ["One atom of Mn took the place of one of W in a supercell of 54 atoms that repeats every 9.5 Å, and the atoms were relaxed in the fixed cell.", "No site between the atoms was calculated. Each relaxation kept its starting symmetry, so a lower form with less would have been missed. Zero-point motion and the entropy of vibrations are left out.", "The values leave out spin–orbit coupling."], "values": {"replaces": "W", "heat_of_solution_from_its_element_eV": 0.58, "heat_of_solution_at_saturation_eV": 0.58, "change_of_volume_Å3_per_solute_atom": -2.2, "solute_moment_μB": 3.3}, "structure": {"cell": {"a": 3.169}, "sites": [["W", "2a", 0, 0, 0]], "relaxed_in": "r²SCAN", "starting_structure": "a measured one from the Crystallography Open Database"}, "ground_state": {"method": "r²SCAN", "program": "dft", "energy_above_hull_meV_per_atom": 0, "magnetic_order": "none"}, "notes_on_the_results": {"notes": ["Its heat of solution is 0.58 eV, counted from antiferromagnetic δ-Mn (space group Im-3m, lower in r²SCAN than its usual form). None of the compounds of Mn that were calculated would form first, so the heat at saturation is the same. The higher that is, the less dissolves.", "Relaxing moves the nearest atoms: 14 W by 0.01 Å inwards on average. By the cell's stress and the host's bulk modulus, each atom of Mn would shrink the crystal by 2.2 Å³, or 14% of a mean atom's volume. The Mn has a moment of 3.26 μB. A real solute's may fluctuate or be screened, which this calculation can't show, and its size and heat depend on it. The cell has a net moment of 2.91 μB, along the solute's."]}, "run_times": {"this_property": ["Choice of a supercell: 3 s on 16 vCPUs (Intel Xeon).", "r²SCAN single point, 3 runs (1 atom, 24×24×24 k-mesh): 5 s each on 4 vCPUs (AMD EPYC), summing to 15 s.", "r²SCAN single point, 2 runs (54 atoms, spin-polarised): 18 s (3×3×3 k-mesh) and 79 s (256 k-points) on 16 vCPUs (AMD EPYC).", "r²SCAN relaxation in a fixed cell, 3 runs (54 atoms, 3×3×3 k-mesh): from 14 s (4 steps) to 36 s (spin-polarised, 5 steps) on 16 vCPUs (AMD EPYC), summing to 66 s.", "Together these used 45 vCPU-minutes.", "Its runs, timed or not, include those on the perfect crystal, but not any shared ones behind its elements' energies and its competing phases."]}}